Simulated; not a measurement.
{"formula": "Sc3FeAu2", "space_group": "P4/mmm", "property": "magnetic ground state among collinear orders", "method": {"name": "r²SCAN", "program": "dft", "known_error": "On metals of V to Ni other than oxides and halides in our tests, it told rightly whether a magnet has a net moment or is an antiferromagnet in 82 of 96, made strong magnets' net moments 14% too large on average, and gave moments to 13 of 22 that have no magnetic order. Its competing phases and elements may have used any of our builds. Put on one zero, their energies agreed within 0.13 meV per atom in nine of ten, but about one magnetic run in fifty ended in another state."}, "notes": ["The moments are spins alone, and a site's is that within a sphere whose radius is about 0.4 of its atom's shortest bond.", "A label such as Sc2 counts that element's sites, in the structure's order.", "The values with spin–orbit coupling rest on a further run, with no atom moved and the spins started along c. All the others leave it out.", "r²SCAN puts the magnetic metals Cr, Fe and Co too low in energy beside many of their compounds, so one that has been made can seem unstable, most of all where that element is among its competing phases.", "Plain r²SCAN's moments in the antiferromagnetic metals that we tested were about right where the measured ones are large, but 1 to 2 μB too high where those are about 2 μB or less. Plain r²SCAN also gives moments, small or large, to many metals that have no magnetic order."], "caution": "Some of these results are doubtful; see the notes after them.", "values": {"magnetic_order": "antiferromagnetic", "kind_of_order_is_decided_in_this_method": true, "net_moment_μB_per_formula_unit": 0.0, "site_moments_μB": {"Sc2": [0.35, -0.35], "Fe": [2.39, -2.39]}, "with_spin_orbit": {"sizes_of_spin_moments_μB": {"Sc": {"from": 0.0, "to": 0.33}, "Fe": 2.42}}, "without_it_on_the_same_k_points": {"sizes_of_spin_moments_μB": {"Sc": {"from": 0.0, "to": 0.34}, "Fe": 2.43}}, "list_of_orders": [{"order": "the ground state's order (spins opposed in none of the Fe–Fe pairs at 3.32 Å, none at 4.69 Å and all at 10.06 Å)", "energy_meV_per_magnetic_atom": -40}, {"order": "parallel spins", "energy_meV_per_magnetic_atom": 0}, {"order": "spins opposed in half of the Fe–Fe pairs at 3.32 Å, all at 4.69 Å and all at 10.06 Å", "energy_meV_per_magnetic_atom": 51}, {"order": "spins opposed in half of the Fe–Fe pairs at 3.32 Å, all at 4.69 Å and none at 10.06 Å", "energy_meV_per_magnetic_atom": 108}, {"order": "spins opposed in all of the Fe–Fe pairs at 3.32 Å, none at 4.69 Å and all at 10.06 Å (1.6 μB on Fe)", "energy_meV_per_magnetic_atom": 135}]}, "structure": {"cell": {"a": 3.306, "c": 10.109}, "sites": [["Sc", "1a", 0, 0, 0], ["Sc", "2g", 0, 0, 0.3469], ["Fe", "1d", 0.5, 0.5, 0.5], ["Au", "2h", 0.5, 0.5, 0.1711]], "relaxed_in": "r²SCAN", "starting_structure": "a calculated one from the Alexandria database"}, "ground_state": {"method": "r²SCAN", "program": "dft", "energy_above_hull_meV_per_atom": 93}, "notes_on_the_results": {"notes": ["By their coarse meshes of k-points, the list's energies can be several meV off.", "Spins are parallel out to 9.92 Å, and opposed in all of the Fe–Fe pairs at 10.11 Å and in none at 10.45 Å. The spins form alternating (001) layers, 10.1 Å apart.", "This is the lowest state found from nine collinear starts. The list's distances and energies, per Fe, are from rougher runs with fewer k-points, on the structure relaxed from parallel spins. With the two compared states relaxed and with the full k-points, this state lies 35 meV per Fe below parallel spins. The list leaves out further states, from +143 up."]}}